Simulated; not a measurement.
{"formula": "V2Mo2Al", "space_group": "C2/m", "property": "magnetic ground state among collinear orders", "method": {"name": "r²SCAN", "program": "dft", "known_error": "On metals of V to Ni other than oxides and halides in our tests, it told rightly whether a magnet has a net moment or is an antiferromagnet in 82 of 96, made strong magnets' net moments 14% too large on average, and gave moments to 13 of 22 that have no magnetic order. Its competing phases and elements may have used any of our builds. Put on one zero, their energies agreed within 0.13 meV per atom in nine of ten, but about one magnetic run in fifty ended in another state."}, "notes": ["The moments are spins alone, and a site's is that within a sphere whose radius is about 0.4 of its atom's shortest bond.", "Plain r²SCAN's moments in the antiferromagnetic metals that we tested were about right where the measured ones are large, but 1 to 2 μB too high where those are about 2 μB or less. Plain r²SCAN also gives moments, small or large, to many metals that have no magnetic order."], "caution": "Some of these results are doubtful; see the notes after them.", "structure": {"cell": {"a": 12.925, "b": 4.31, "c": 2.644, "beta": 97.94}, "sites": [["V", "4i", 0.3989, 0, 0.5669], ["Mo", "4i", 0.1987, 0, 0.8036], ["Al", "2a", 0, 0, 0]], "relaxed_in": "r²SCAN", "starting_structure": "a calculated one from the Alexandria database"}, "values": {"magnetic_order": "antiferromagnetic", "kind_of_order_is_decided_in_this_method": false, "net_moment_μB_per_formula_unit": 0.0, "site_moments_μB": {"V": [0.45, -0.45], "Mo": [0.04, -0.04]}, "list_of_orders": [{"order": "the ground state's order (spins opposed in all of the V–V pairs at 2.64 Å)", "energy_meV_per_magnetic_atom": -1.4}, {"order": "no moments", "energy_meV_per_magnetic_atom": 0}]}, "ground_state": {"method": "r²SCAN", "program": "dft", "energy_above_hull_meV_per_atom": 99}, "notes_on_the_results": {"notes": ["By their coarse meshes of k-points, the list's energies can be several meV off.", "The magnetic order is undecided, since the lowest states are too close to rank with confidence. The values are for one of them. Spins are opposed in all of the V–V pairs at 2.64 Å and in all at 2.68 Å. Only some starts reach its moments, and DFT often gives such a metal moments that the real one lacks, so this one's may not be real.", "This is the lowest state found from 15 collinear starts. The list's distances and energies, per V, are from rougher runs with fewer k-points, on the structure relaxed from parallel spins. With the two compared states relaxed and with the full k-points, this state lies 0.7 meV per V below the state without moments."]}}